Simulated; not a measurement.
{"formula": "AgBeAsO4", "space_group": "I-4", "property": "Bader charges", "method": {"name": "r²SCAN, with Bader's analysis of the density", "program": "our DFT code", "known_error": "In our tests on over 100 crystals, our DFT code's and VASP's mean charges of an element differed by 0.01 e in the median, and by about 0.3 e at most, in perchlorates, where our DFT code's match a calculation with all the electrons."}, "notes": ["A Bader charge is not an oxidation state: in a salt it's usually smaller, and in an alloy it also counts how the atoms share the space.", "Our own script averages the atoms' charges, and gives any maximum of the density on a bond between two like atoms of a non-metal or metalloid to those atoms.", "The remaining notes are on the crystal's structure and ground state.", "r²SCAN puts Cu's and Ag's filled d levels too high, so such a compound's gap is typically 0.8 to 1.5 eV too narrow, and can close."], "caution": "The crystal's structure or ground state is in some doubt; see the notes after the results.", "values": {"mean_charges_e": {"Ag": 0.71, "Be": 1.77, "As": 2.88, "O": -1.34}, "mean_basin_volumes_Å3": {"Ag": 19.3, "Be": 1.4, "As": 7.6, "O": 14.8}}, "structure": {"cell": {"a": 4.922, "c": 7.247}, "sites": [["Ag", "2a", 0, 0, 0], ["Be", "2c", 0, 0.5, 0.25], ["As", "2b", 0, 0, 0.5], ["O", "8g", 0.1312, 0.2517, 0.3694]], "relaxed_in": "r²SCAN", "starting_structure": "a calculated one from the Alexandria database"}, "ground_state": {"method": "r²SCAN", "program": "our DFT code", "energy_above_hull_meV_per_atom": 11, "magnetic_order": "none"}, "notes_on_the_results": {"notes": ["The remaining notes are on the crystal's structure and ground state.", "The crystal lies 11 meV per atom above another structure of this formula, one built by analogy with a form of TlBeAsO₄, in space group Pna2_1."]}, "run_times": {"this_property": ["Our DFT code, r²SCAN single point with Bader charges (7 atoms, 432 k-points): 24 s on 4 vCPUs (Intel Xeon)."]}}